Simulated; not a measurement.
{"material": "amorphous B₀.₅Mg₀.₅O₀.₉₁N₀.₂₃ on 4H-SiC", "family": "amorphous insulators on GaN and silicon carbide", "design": {"channel": "4H-SiC", "host": "B", "guest": "Mg", "share": 0.5, "nitrogen": 0.2}, "what": "one periodic stack of amorphous B₀.₅Mg₀.₅O₀.₉₁N₀.₂₃ and 4H-SiC(0001), with two interfaces", "formula": "Mg30B30C120H24N16O63Si120", "method": "Quenched from the melt with the learned potential PET-MAD, and partly relaxed in r²SCAN with the channel's inner planes held. The barriers use this stack's line-up, HSE06 edges for the channel, and dielectric-dependent PBE0 edges for the vibrating glass. The channel is two mirrored halves, whose backs are capped with hydrogen and face each other across a gap.", "check_against_measurements": {"summary": "Barriers for holes were compared with 18 photoemission values from three groups, mostly of simple oxides on GaN. A change of insulator within one group's values was 0.63 eV off, against 1.03 eV for predicting no change, but among the metal oxides alone it was hardly better than predicting no change. Barriers for electrons failed the same check (1.6 eV off, no better than no change), and oxynitrides, the interface's own dipole and the other properties are unchecked.", "properties": {"barrier for holes": {"bar": "missed, with an error in a change of 0.63 eV, where 0.5 was allowed and predicting no change gives 1.03", "least_change_taken_as_resolved": "0.65 eV"}}, "failed": {"barrier for electrons": "an error in a change of 1.63 eV, against a bar of 0.50 and 1.60 for predicting no change"}}, "known_limit": "Against 12 measured cases on GaN and SiC, ten of this method's conduction edges were within about 0.8 eV, as often high as low. MgO's was about 3 eV too low, and that of an oxide of Al and Ti 1.5 eV too high. So a change in the barrier for electrons between insulators was no better than predicting none.", "caveats": ["By our own rule, a cell is partly crystallised if its cations' strongest Bragg peak is over half a perfect crystal's. Glassy ones have 0.15 to 0.4 of it, and some lie between.", "The hybrid's gaps of these glasses can miss those of real films by about 2 eV either way. Silica's is 9.9 eV against a measured 8.9 (Afanas'ev and Stesmans, 2000), and MgO's barriers on GaN are 2.3 eV for holes and 0.1 for electrons, against a measured 1.2 and 2.8 (Supardan and colleagues, 2019)."], "why_null": "On GaN, this method put the conduction edge about 3 eV too low for MgO, and 1.5 eV too high for an oxide of Al and Ti, so it gives no barrier for electrons for insulators like those.", "quench_ps": 14.1, "partly_crystallised": false, "strongest_bragg_peak_of_the_cations": 0.161, "barriers_ev": {"electrons": null, "holes": 2.845}, "r2scan_gap_at_one_k_point_ev": 2.489, "largest_force_left_ev_angstrom": 0.086, "structure_from_learned_potential": {"lattice_angstrom": [[9.228, 5.328, 0.0], [-9.228, 5.328, 0.0], [0.0, 0.0, 46.49]], "sites_fractional": [["Si", 0.0023, 0.5046, 0.5901], ["Si", 0.1628, 0.8343, 0.5913], ["Si", 0.0012, 0.0047, 0.5895], ["Si", 0.1742, 0.34, 0.5912], ["Si", 0.3368, 0.6753, 0.5903], ["Si", 0.3357, 0.1685, 0.5905], ["Si", 0.5061, 0.5044, 0.5895], ["Si", 0.6691, 0.8362, 0.5896], ["Si", 0.4975, 0.9982, 0.5879], ["Si", 0.669, 0.3322, 0.5892], ["Si", 0.8297, 0.6645, 0.5874], ["Si", 0.8386, 0.1688, 0.591], ["C", 0.1677, 0.6706, 0.5766], ["C", 0.3309, 0.0004, 0.5765], ["C", 0.1704, 0.1709, 0.5768], ["C", 0.3375, 0.5058, 0.5771], ["C", 0.5029, 0.8359, 0.5754], ["C", 0.5015, 0.3338, 0.5764], ["C", 0.6678, 0.6701, 0.5749], ["C", 0.835, 0.003, 0.5762], ["C", 0.6687, 0.1649, 0.5765], ["C", 0.8344, 0.4998, 0.5755], ["C", 0.9983, 0.8345, 0.5765], ["C", 0.004, 0.3366, 0.5773], ["Si", 0.1668, 0.6675, 0.5358], ["Si", 0.3323, 0.9998, 0.5355], ["Si", 0.1676, 0.1678, 0.5358], ["Si", 0.3338, 0.501, 0.5359], ["Si", 0.5005, 0.8335, 0.5351], ["Si", 0.4999, 0.3331, 0.5356], ["Si", 0.6666, 0.6673, 0.5348], ["Si", 0.8334, 0.0007, 0.5355], ["Si", 0.6673, 0.1661, 0.5355], ["Si", 0.8335, 0.4997, 0.5351], ["Si", 0.9998, 0.8336, 0.5355], ["Si", 0.0008, 0.3338, 0.536], ["C", 0.1667, 0.5, 0.5219], ["C", 0.3333, 0.8333, 0.5219], ["C", 0.1667, 1.0, 0.5219], ["C", 0.3333, 0.3333, 0.5219], ["C", 0.5, 0.6667, 0.5219], ["C", 0.5, 0.1667, 0.5219], ["C", 0.6667, 0.5, 0.5219], ["C", 0.8333, 0.8333, 0.5219], ["C", 0.6667, 1.0, 0.5219], ["C", 0.8333, 0.3333, 0.5219], ["C", 0.0, 0.6667, 0.5219], ["C", 0.0, 0.1667, 0.5219], ["Si", 0.1667, 0.5, 0.4812], ["Si", 0.3333, 0.8333, 0.4812], ["Si", 0.1667, 1.0, 0.4812], ["Si", 0.3333, 0.3333, 0.4812], ["Si", 0.5, 0.6667, 0.4812], ["Si", 0.5, 0.1667, 0.4812], ["Si", 0.6667, 0.5, 0.4812], ["Si", 0.8333, 0.8333, 0.4812], ["Si", 0.6667, 1.0, 0.4812], ["Si", 0.8333, 0.3333, 0.4812], ["Si", 0.0, 0.6667, 0.4812], ["Si", 0.0, 0.1667, 0.4812], ["C", 0.1667, 0.6667, 0.4676], ["C", 0.3333, 0.0, 0.4676], ["C", 0.1667, 0.1667, 0.4676], ["C", 0.3333, 0.5, 0.4676], ["C", 0.5, 0.8333, 0.4676], ["C", 0.5, 0.3333, 0.4676], ["C", 0.6667, 0.6667, 0.4676], ["C", 0.8333, 0.0, 0.4676], ["C", 0.6667, 0.1667, 0.4676], ["C", 0.8333, 0.5, 0.4676], ["C", 0.0, 0.8333, 0.4676], ["C", 0.0, 0.3333, 0.4676], ["Si", 0.1667, 0.6667, 0.427], ["Si", 0.3333, 0.0, 0.427], ["Si", 0.1667, 0.1667, 0.427], ["Si", 0.3333, 0.5, 0.427], ["Si", 0.5, 0.8333, 0.427], ["Si", 0.5, 0.3333, 0.427], ["Si", 0.6667, 0.6667, 0.427], ["Si", 0.8333, 0.0, 0.427], ["Si", 0.6667, 0.1667, 0.427], ["Si", 0.8333, 0.5, 0.427], ["Si", 0.0, 0.8333, 0.427], ["Si", 0.0, 0.3333, 0.427], ["C", 1.0, 0.5, 0.4136], ["C", 0.1667, 0.8333, 0.4136], ["C", 0.0, 0.0, 0.4136], ["C", 0.1667, 0.3333, 0.4136], ["C", 0.3333, 0.6667, 0.4136], ["C", 0.3333, 0.1667, 0.4136], ["C", 0.5, 0.5, 0.4136], ["C", 0.6667, 0.8333, 0.4136], ["C", 0.5, 1.0, 0.4136], ["C", 0.6667, 0.3333, 0.4136], ["C", 0.8333, 0.6667, 0.4136], ["C", 0.8333, 0.1667, 0.4136], ["Si", 1.0, 0.5, 0.3728], ["Si", 0.1667, 0.8333, 0.3728], ["Si", 0.0, 0.0, 0.3728], ["Si", 0.1667, 0.3333, 0.3728], ["Si", 0.3333, 0.6667, 0.3728], ["Si", 0.3333, 0.1667, 0.3728], ["Si", 0.5, 0.5, 0.3728], ["Si", 0.6667, 0.8333, 0.3728], ["Si", 0.5, 1.0, 0.3728], ["Si", 0.6667, 0.3333, 0.3728], ["Si", 0.8333, 0.6667, 0.3728], ["Si", 0.8333, 0.1667, 0.3728], ["C", 0.1667, 0.6667, 0.3593], ["C", 0.3333, 0.0, 0.3593], ["C", 0.1667, 0.1667, 0.3593], ["C", 0.3333, 0.5, 0.3593], ["C", 0.5, 0.8333, 0.3593], ["C", 0.5, 0.3333, 0.3593], ["C", 0.6667, 0.6667, 0.3593], ["C", 0.8333, 0.0, 0.3593], ["C", 0.6667, 0.1667, 0.3593], ["C", 0.8333, 0.5, 0.3593], ["C", 0.0, 0.8333, 0.3593], ["C", 0.0, 0.3333, 0.3593], ["H", 0.1667, 0.6667, 0.3362], ["H", 0.3333, 0.0, 0.3362], ["H", 0.1667, 0.1667, 0.3362], ["H", 0.3333, 0.5, 0.3362], ["H", 0.5, 0.8333, 0.3362], ["H", 0.5, 0.3333, 0.3362], ["H", 0.6667, 0.6667, 0.3362], ["H", 0.8333, 0.0, 0.3362], ["H", 0.6667, 0.1667, 0.3362], ["H", 0.8333, 0.5, 0.3362], ["H", 0.0, 0.8333, 0.3362], ["H", 0.0, 0.3333, 0.3362], ["Si", 0.0047, 0.5086, 0.9994], ["Si", 0.1682, 0.8392, 0.0025], ["Si", 0.9936, 0.9953, 0.0012], ["Si", 0.1632, 0.3295, 0.9978], ["Si", 0.3267, 0.6651, 0.9989], ["Si", 0.3313, 0.1653, 0.0028], ["Si", 0.4997, 0.5013, 0.0], ["Si", 0.657, 0.8319, 0.9996], ["Si", 0.4963, 0.0052, 0.9995], ["Si", 0.6712, 0.3337, 0.9983], ["Si", 0.8322, 0.6712, 0.002], ["Si", 0.8284, 0.1674, 0.9992], ["C", 0.1656, 0.6703, 0.0143], ["C", 0.3332, 0.0026, 0.016], ["C", 0.162, 0.1643, 0.0132], ["C", 0.3298, 0.4977, 0.0124], ["C", 0.4939, 0.8346, 0.0129], ["C", 0.501, 0.3339, 0.0127], ["C", 0.6642, 0.6683, 0.0139], ["C", 0.829, 0.9994, 0.0129], ["C", 0.6643, 0.1669, 0.0138], ["C", 0.835, 0.504, 0.0126], ["C", 0.999, 0.8343, 0.0147], ["C", 0.0004, 0.3369, 0.0119], ["Si", 0.1667, 0.667, 0.0545], ["Si", 0.3341, 0.0005, 0.0554], ["Si", 0.1656, 0.1665, 0.0543], ["Si", 0.3323, 0.4995, 0.0535], ["Si", 0.4989, 0.8338, 0.0537], ["Si", 0.5008, 0.3334, 0.0539], ["Si", 0.6658, 0.6669, 0.0544], ["Si", 0.8321, 1.0, 0.0539], ["Si", 0.666, 0.1665, 0.0539], ["Si", 0.8338, 0.5003, 0.0538], ["Si", 0.9999, 0.8336, 0.055], ["Si", 0.0005, 0.3345, 0.0533], ["C", 0.1667, 0.5, 0.0676], ["C", 0.3333, 0.8333, 0.0676], ["C", 0.1667, 1.0, 0.0676], ["C", 0.3333, 0.3333, 0.0676], ["C", 0.5, 0.6667, 0.0676], ["C", 0.5, 0.1667, 0.0676], ["C", 0.6667, 0.5, 0.0676], ["C", 0.8333, 0.8333, 0.0676], ["C", 0.6667, 1.0, 0.0676], ["C", 0.8333, 0.3333, 0.0676], ["C", 0.0, 0.6667, 0.0676], ["C", 0.0, 0.1667, 0.0676], ["Si", 0.1667, 0.5, 0.1083], ["Si", 0.3333, 0.8333, 0.1083], ["Si", 0.1667, 1.0, 0.1083], ["Si", 0.3333, 0.3333, 0.1083], ["Si", 0.5, 0.6667, 0.1083], ["Si", 0.5, 0.1667, 0.1083], ["Si", 0.6667, 0.5, 0.1083], ["Si", 0.8333, 0.8333, 0.1083], ["Si", 0.6667, 1.0, 0.1083], ["Si", 0.8333, 0.3333, 0.1083], ["Si", 0.0, 0.6667, 0.1083], ["Si", 0.0, 0.1667, 0.1083], ["C", 0.1667, 0.6667, 0.1219], ["C", 0.3333, 0.0, 0.1219], ["C", 0.1667, 0.1667, 0.1219], ["C", 0.3333, 0.5, 0.1219], ["C", 0.5, 0.8333, 0.1219], ["C", 0.5, 0.3333, 0.1219], ["C", 0.6667, 0.6667, 0.1219], ["C", 0.8333, 0.0, 0.1219], ["C", 0.6667, 0.1667, 0.1219], ["C", 0.8333, 0.5, 0.1219], ["C", 0.0, 0.8333, 0.1219], ["C", 0.0, 0.3333, 0.1219], ["Si", 0.1667, 0.6667, 0.1625], ["Si", 0.3333, 0.0, 0.1625], ["Si", 0.1667, 0.1667, 0.1625], ["Si", 0.3333, 0.5, 0.1625], ["Si", 0.5, 0.8333, 0.1625], ["Si", 0.5, 0.3333, 0.1625], ["Si", 0.6667, 0.6667, 0.1625], ["Si", 0.8333, 0.0, 0.1625], ["Si", 0.6667, 0.1667, 0.1625], ["Si", 0.8333, 0.5, 0.1625], ["Si", 0.0, 0.8333, 0.1625], ["Si", 0.0, 0.3333, 0.1625], ["C", 1.0, 0.5, 0.1759], ["C", 0.1667, 0.8333, 0.1759], ["C", 0.0, 0.0, 0.1759], ["C", 0.1667, 0.3333, 0.1759], ["C", 0.3333, 0.6667, 0.1759], ["C", 0.3333, 0.1667, 0.1759], ["C", 0.5, 0.5, 0.1759], ["C", 0.6667, 0.8333, 0.1759], ["C", 0.5, 1.0, 0.1759], ["C", 0.6667, 0.3333, 0.1759], ["C", 0.8333, 0.6667, 0.1759], ["C", 0.8333, 0.1667, 0.1759], ["Si", 1.0, 0.5, 0.2166], ["Si", 0.1667, 0.8333, 0.2166], ["Si", 0.0, 0.0, 0.2166], ["Si", 0.1667, 0.3333, 0.2166], ["Si", 0.3333, 0.6667, 0.2166], ["Si", 0.3333, 0.1667, 0.2166], ["Si", 0.5, 0.5, 0.2166], ["Si", 0.6667, 0.8333, 0.2166], ["Si", 0.5, 1.0, 0.2166], ["Si", 0.6667, 0.3333, 0.2166], ["Si", 0.8333, 0.6667, 0.2166], ["Si", 0.8333, 0.1667, 0.2166], ["C", 0.1667, 0.6667, 0.2302], ["C", 0.3333, 0.0, 0.2302], ["C", 0.1667, 0.1667, 0.2302], ["C", 0.3333, 0.5, 0.2302], ["C", 0.5, 0.8333, 0.2302], ["C", 0.5, 0.3333, 0.2302], ["C", 0.6667, 0.6667, 0.2302], ["C", 0.8333, 0.0, 0.2302], ["C", 0.6667, 0.1667, 0.2302], ["C", 0.8333, 0.5, 0.2302], ["C", 0.0, 0.8333, 0.2302], ["C", 0.0, 0.3333, 0.2302], ["H", 0.1667, 0.6667, 0.2532], ["H", 0.3333, 0.0, 0.2532], ["H", 0.1667, 0.1667, 0.2532], ["H", 0.3333, 0.5, 0.2532], ["H", 0.5, 0.8333, 0.2532], ["H", 0.5, 0.3333, 0.2532], ["H", 0.6667, 0.6667, 0.2532], ["H", 0.8333, 0.0, 0.2532], ["H", 0.6667, 0.1667, 0.2532], ["H", 0.8333, 0.5, 0.2532], ["H", 0.0, 0.8333, 0.2532], ["H", 0.0, 0.3333, 0.2532], ["O", 0.7729, 0.9131, 0.8007], ["N", 0.7523, 0.8231, 0.7013], ["O", 0.3515, 0.1631, 0.7503], ["O", 0.3634, 0.4159, 0.7195], ["B", 0.8804, 0.0992, 0.879], ["O", 0.1102, 0.8315, 0.7492], ["B", 0.4286, 0.8481, 0.6388], ["O", 0.0322, 0.5456, 0.9631], ["O", 0.1278, 0.7966, 0.8101], ["Mg", 0.3598, 0.4806, 0.822], ["O", 0.457, 0.6864, 0.8372], ["O", 0.3436, 0.7973, 0.739], ["B", 0.5127, 0.4259, 0.8986], ["B", 0.0894, 0.7422, 0.9097], ["N", 0.4734, 0.6706, 0.7173], ["Mg", 0.8329, 0.978, 0.6478], ["O", 0.6733, 0.3175, 0.6238], ["B", 0.9632, 0.7745, 0.7573], ["O", 0.6331, 0.8151, 0.9649], ["N", 0.3507, 0.7062, 0.6269], ["Mg", 0.8826, 0.9819, 0.727], ["N", 0.7019, 0.3361, 0.9624], ["O", 0.19, 0.8798, 0.9673], ["Mg", 0.3743, 0.2446, 0.7107], ["B", 0.7798, 0.1578, 0.8522], ["O", 0.0055, 0.3892, 0.6745], ["O", 0.3234, 0.1389, 0.9661], ["B", 0.1747, 0.6346, 0.9497], ["N", 0.3573, 0.5443, 0.782], ["O", 0.96, 0.0897, 0.9001], ["B", 0.3946, 0.7803, 0.8335], ["Mg", 0.5221, 0.7127, 0.8776], ["O", 0.9098, 0.8808, 0.8551], ["Mg", 0.9608, 0.0218, 0.8227], ["Mg", 0.5481, 0.7655, 0.7973], ["B", 0.6082, 0.5187, 0.8516], ["N", 0.5309, 0.5176, 0.6261], ["O", 0.1585, 0.0839, 0.805], ["O", 0.1522, 0.8824, 0.8989], ["O", 0.4185, 0.1927, 0.7997], ["Mg", 0.8323, 0.3344, 0.6483], ["O", 0.88, 0.6313, 0.7624], ["O", 0.9962, 0.498, 0.7216], ["Mg", 0.9686, 0.8893, 0.8952], ["O", 0.8395, 0.6996, 0.9661], ["B", 0.0417, 0.3129, 0.838], ["Mg", 0.5148, 0.1788, 0.647], ["Mg", 0.6234, 0.6617, 0.9396], ["O", 0.0984, 0.6451, 0.6801], ["B", 0.3861, 0.5274, 0.7026], ["N", 0.9187, 0.8816, 0.7633], ["O", 0.6626, 0.6943, 0.7755], ["O", 0.8542, 0.1717, 0.627], ["O", 0.7945, 0.3896, 0.7949], ["B", 0.6738, 0.5951, 0.637], ["Mg", 0.5627, 0.2007, 0.927], ["B", 0.8004, 0.7606, 0.68], ["O", 0.6717, 0.8375, 0.6249], ["O", 0.2149, 0.1566, 0.6786], ["O", 0.9822, 0.381, 0.821], ["O", 0.1928, 0.3528, 0.6267], ["B", 0.8404, 0.342, 0.8165], ["Mg", 0.9314, 0.4814, 0.76], ["O", 0.181, 0.3598, 0.8403], ["O", 0.6678, 0.134, 0.6729], ["Mg", 0.182, 0.5571, 0.6535], ["B", 0.622, 0.7896, 0.7137], ["B", 0.881, 0.8317, 0.9519], ["B", 0.241, 0.5522, 0.7773], ["B", 0.5905, 0.9922, 0.8924], ["O", 0.1443, 0.8356, 0.6265], ["O", 0.3271, 0.1054, 0.8443], ["O", 0.5439, 0.3911, 0.767], ["B", 0.4407, 0.2516, 0.7711], ["O", 0.5023, 0.4973, 0.965], ["N", 0.8235, 0.4704, 0.6805], ["N", 0.3048, 0.6629, 0.9628], ["O", 0.6086, 0.8942, 0.7319], ["O", 0.579, 0.4154, 0.8728], ["B", 0.9747, 0.4909, 0.6912], ["N", 0.5324, 0.3181, 0.6804], ["O", 0.8071, 0.6437, 0.6234], ["O", 0.1757, 0.6932, 0.923], ["N", 0.8251, 0.1731, 0.963], ["O", 0.1608, 0.2986, 0.9625], ["N", 0.9253, 0.1742, 0.8497], ["B", 0.3247, 0.0037, 0.9631], ["B", 0.9972, 0.7336, 0.8165], ["B", 0.582, 0.9996, 0.6727], ["O", 0.3475, 0.8111, 0.8573], ["O", 0.9667, 0.0988, 0.681], ["O", 0.0024, 0.0178, 0.6246], ["B", 0.457, 0.7883, 0.7302], ["O", 0.7323, 0.2401, 0.8371], ["O", 0.4775, 0.9829, 0.6243], ["Mg", 0.1432, 0.038, 0.7597], ["O", 0.5087, 0.0587, 0.8945], ["Mg", 0.4885, 0.5325, 0.7521], ["N", 0.7242, 0.0568, 0.8754], ["O", 0.4591, 0.3092, 0.9159], ["Mg", 0.5061, 0.678, 0.6501], ["O", 0.5079, 0.55, 0.9041], ["O", 0.4098, 0.8339, 0.8058], ["O", 0.5521, 0.8614, 0.9057], ["O", 0.0909, 0.1049, 0.7236], ["Mg", 0.2536, 0.8038, 0.778], ["O", 0.3378, 0.165, 0.6267], ["N", 0.4616, 0.0101, 0.9622], ["Mg", 0.8633, 0.4982, 0.9344], ["Mg", 0.4758, 0.8405, 0.9449], ["Mg", 0.3686, 0.3505, 0.6512], ["N", 0.4823, 0.8614, 0.6684], ["Mg", 0.9707, 0.1464, 0.9414], ["O", 0.6812, 0.6464, 0.665], ["B", 0.7773, 0.2619, 0.9498], ["O", 0.6839, 0.6648, 0.8587], ["O", 0.55, 0.4621, 0.8259], ["O", 0.9386, 0.8172, 0.671], ["B", 0.8224, 0.7443, 0.8456], ["Mg", 0.9751, 0.6671, 0.6507], ["O", 0.0002, 0.5112, 0.6253], ["N", 0.8581, 0.6702, 0.8244], ["Mg", 0.3174, 0.9592, 0.8728], ["O", 0.8242, 0.8189, 0.9259], ["B", 0.2882, 0.1183, 0.8167], ["B", 0.6786, 0.3981, 0.6824], ["Mg", 0.147, 0.7087, 0.7195], ["Mg", 0.0337, 0.253, 0.6526], ["Mg", 0.346, 0.3255, 0.947], ["B", 0.7872, 0.8299, 0.7796], ["O", 0.7922, 0.2929, 0.9205], ["O", 0.3468, 0.516, 0.6743], ["O", 0.1362, 0.5775, 0.7745], ["O", 0.944, 0.6595, 0.9082], ["B", 0.0913, 0.1212, 0.6945], ["Mg", 0.141, 0.995, 0.6474], ["Mg", 0.714, 0.5362, 0.7902], ["Mg", 0.5356, 0.2573, 0.8371], ["O", 0.9704, 0.9687, 0.9646]]}, "structure_after_r2scan": {"lattice_angstrom": [[9.228, 5.328, 0.0], [-9.228, 5.328, 0.0], [0.0, 0.0, 46.49]], "sites_fractional": [["Si", 0.0015, 0.5017, 0.5896], ["Si", 0.1625, 0.8311, 0.5909], ["Si", 0.0009, 0.0027, 0.5895], ["Si", 0.1737, 0.3379, 0.5907], ["Si", 0.3361, 0.6721, 0.59], ["Si", 0.3358, 0.1661, 0.59], ["Si", 0.5057, 0.5014, 0.5892], ["Si", 0.6689, 0.8334, 0.5895], ["Si", 0.4969, 0.995, 0.588], ["Si", 0.6688, 0.3297, 0.589], ["Si", 0.8293, 0.6618, 0.5872], ["Si", 0.8379, 0.1655, 0.5907], ["C", 0.1673, 0.668, 0.5763], ["C", 0.331, 0.9979, 0.5763], ["C", 0.1699, 0.1686, 0.5767], ["C", 0.3373, 0.5035, 0.5768], ["C", 0.5028, 0.8336, 0.5754], ["C", 0.5016, 0.3317, 0.5761], ["C", 0.6677, 0.668, 0.5748], ["C", 0.8347, 0.0003, 0.5761], ["C", 0.668, 0.1621, 0.5765], ["C", 0.834, 0.4977, 0.5753], ["C", 0.9979, 0.8326, 0.5765], ["C", 0.0032, 0.3341, 0.5771], ["Si", 0.1667, 0.667, 0.5357], ["Si", 0.3324, 0.9994, 0.5355], ["Si", 0.1674, 0.1673, 0.5358], ["Si", 0.3338, 0.5007, 0.5359], ["Si", 0.5006, 0.8332, 0.5351], ["Si", 0.5, 0.3328, 0.5355], ["Si", 0.6666, 0.6671, 0.5349], ["Si", 0.8333, 0.0, 0.5355], ["Si", 0.6671, 0.1654, 0.5355], ["Si", 0.8334, 0.4993, 0.5351], ["Si", 0.9996, 0.8332, 0.5356], ["Si", 0.0007, 0.3333, 0.536], ["C", 0.1667, 0.5, 0.5219], ["C", 0.3333, 0.8333, 0.5219], ["C", 0.1667, 1.0, 0.5219], ["C", 0.3333, 0.3333, 0.5219], ["C", 0.5, 0.6667, 0.5219], ["C", 0.5, 0.1667, 0.5219], ["C", 0.6667, 0.5, 0.5219], ["C", 0.8333, 0.8333, 0.5219], ["C", 0.6667, 1.0, 0.5219], ["C", 0.8333, 0.3333, 0.5219], ["C", 0.0, 0.6667, 0.5219], ["C", 0.0, 0.1667, 0.5219], ["Si", 0.1667, 0.5, 0.4812], ["Si", 0.3333, 0.8333, 0.4812], ["Si", 0.1667, 1.0, 0.4812], ["Si", 0.3333, 0.3333, 0.4812], ["Si", 0.5, 0.6667, 0.4812], ["Si", 0.5, 0.1667, 0.4812], ["Si", 0.6667, 0.5, 0.4812], ["Si", 0.8333, 0.8333, 0.4812], ["Si", 0.6667, 1.0, 0.4812], ["Si", 0.8333, 0.3333, 0.4812], ["Si", 0.0, 0.6667, 0.4812], ["Si", 0.0, 0.1667, 0.4812], ["C", 0.1667, 0.6667, 0.4676], ["C", 0.3333, 0.0, 0.4676], ["C", 0.1667, 0.1667, 0.4676], ["C", 0.3333, 0.5, 0.4676], ["C", 0.5, 0.8333, 0.4676], ["C", 0.5, 0.3333, 0.4676], ["C", 0.6667, 0.6667, 0.4676], ["C", 0.8333, 0.0, 0.4676], ["C", 0.6667, 0.1667, 0.4676], ["C", 0.8333, 0.5, 0.4676], ["C", 0.0, 0.8333, 0.4676], ["C", 0.0, 0.3333, 0.4676], ["Si", 0.1667, 0.6667, 0.427], ["Si", 0.3333, 0.0, 0.427], ["Si", 0.1667, 0.1667, 0.427], ["Si", 0.3333, 0.5, 0.427], ["Si", 0.5, 0.8333, 0.427], ["Si", 0.5, 0.3333, 0.427], ["Si", 0.6667, 0.6667, 0.427], ["Si", 0.8333, 0.0, 0.427], ["Si", 0.6667, 0.1667, 0.427], ["Si", 0.8333, 0.5, 0.427], ["Si", 0.0, 0.8333, 0.427], ["Si", 0.0, 0.3333, 0.427], ["C", 1.0, 0.5, 0.4136], ["C", 0.1667, 0.8333, 0.4136], ["C", 0.0, 0.0, 0.4136], ["C", 0.1667, 0.3333, 0.4136], ["C", 0.3333, 0.6667, 0.4136], ["C", 0.3333, 0.1667, 0.4136], ["C", 0.5, 0.5, 0.4136], ["C", 0.6667, 0.8333, 0.4136], ["C", 0.5, 1.0, 0.4136], ["C", 0.6667, 0.3333, 0.4136], ["C", 0.8333, 0.6667, 0.4136], ["C", 0.8333, 0.1667, 0.4136], ["Si", 1.0, 0.5, 0.3728], ["Si", 0.1667, 0.8333, 0.3728], ["Si", 0.0, 0.0, 0.3728], ["Si", 0.1667, 0.3333, 0.3728], ["Si", 0.3333, 0.6667, 0.3728], ["Si", 0.3333, 0.1667, 0.3728], ["Si", 0.5, 0.5, 0.3728], ["Si", 0.6667, 0.8333, 0.3728], ["Si", 0.5, 1.0, 0.3728], ["Si", 0.6667, 0.3333, 0.3728], ["Si", 0.8333, 0.6667, 0.3728], ["Si", 0.8333, 0.1667, 0.3728], ["C", 0.1667, 0.6667, 0.3593], ["C", 0.3333, 0.0, 0.3593], ["C", 0.1667, 0.1667, 0.3593], ["C", 0.3333, 0.5, 0.3593], ["C", 0.5, 0.8333, 0.3593], ["C", 0.5, 0.3333, 0.3593], ["C", 0.6667, 0.6667, 0.3593], ["C", 0.8333, 0.0, 0.3593], ["C", 0.6667, 0.1667, 0.3593], ["C", 0.8333, 0.5, 0.3593], ["C", 0.0, 0.8333, 0.3593], ["C", 0.0, 0.3333, 0.3593], ["H", 0.1667, 0.6667, 0.3362], ["H", 0.3333, 0.0, 0.3362], ["H", 0.1667, 0.1667, 0.3362], ["H", 0.3333, 0.5, 0.3362], ["H", 0.5, 0.8333, 0.3362], ["H", 0.5, 0.3333, 0.3362], ["H", 0.6667, 0.6667, 0.3362], ["H", 0.8333, 0.0, 0.3362], ["H", 0.6667, 0.1667, 0.3362], ["H", 0.8333, 0.5, 0.3362], ["H", 0.0, 0.8333, 0.3362], ["H", 0.0, 0.3333, 0.3362], ["Si", 0.0051, 0.5068, 0.9993], ["Si", 0.1676, 0.8369, 0.0022], ["Si", 0.9933, 0.9932, 0.001], ["Si", 0.1629, 0.3277, 0.9977], ["Si", 0.327, 0.6628, 0.9989], ["Si", 0.3304, 0.1636, 0.0026], ["Si", 0.5004, 0.5006, 0.9996], ["Si", 0.6585, 0.8305, 0.9996], ["Si", 0.4973, 0.005, 0.9994], ["Si", 0.6713, 0.3321, 0.9981], ["Si", 0.8326, 0.6692, 0.0019], ["Si", 0.8288, 0.166, 0.9987], ["C", 0.1661, 0.669, 0.0142], ["C", 0.3328, 0.0011, 0.0158], ["C", 0.1617, 0.1626, 0.0131], ["C", 0.3304, 0.4963, 0.0123], ["C", 0.4947, 0.8337, 0.0126], ["C", 0.5008, 0.3327, 0.0123], ["C", 0.6648, 0.6669, 0.0138], ["C", 0.8295, 0.9984, 0.0128], ["C", 0.6651, 0.1661, 0.0137], ["C", 0.835, 0.5025, 0.0125], ["C", 0.9994, 0.8328, 0.0146], ["C", 0.0003, 0.3353, 0.0117], ["Si", 0.1666, 0.6669, 0.0544], ["Si", 0.3339, 0.0001, 0.0553], ["Si", 0.1653, 0.166, 0.0542], ["Si", 0.3323, 0.4991, 0.0534], ["Si", 0.499, 0.8337, 0.0536], ["Si", 0.5006, 0.3331, 0.0537], ["Si", 0.6658, 0.6666, 0.0543], ["Si", 0.8321, 0.9998, 0.0538], ["Si", 0.666, 0.1661, 0.0539], ["Si", 0.8338, 0.5001, 0.0538], ["Si", 1.0, 0.8333, 0.0549], ["Si", 0.0005, 0.3342, 0.0533], ["C", 0.1667, 0.5, 0.0676], ["C", 0.3333, 0.8333, 0.0676], ["C", 0.1667, 1.0, 0.0676], ["C", 0.3333, 0.3333, 0.0676], ["C", 0.5, 0.6667, 0.0676], ["C", 0.5, 0.1667, 0.0676], ["C", 0.6667, 0.5, 0.0676], ["C", 0.8333, 0.8333, 0.0676], ["C", 0.6667, 1.0, 0.0676], ["C", 0.8333, 0.3333, 0.0676], ["C", 0.0, 0.6667, 0.0676], ["C", 0.0, 0.1667, 0.0676], ["Si", 0.1667, 0.5, 0.1083], ["Si", 0.3333, 0.8333, 0.1083], ["Si", 0.1667, 1.0, 0.1083], ["Si", 0.3333, 0.3333, 0.1083], ["Si", 0.5, 0.6667, 0.1083], ["Si", 0.5, 0.1667, 0.1083], ["Si", 0.6667, 0.5, 0.1083], ["Si", 0.8333, 0.8333, 0.1083], ["Si", 0.6667, 1.0, 0.1083], ["Si", 0.8333, 0.3333, 0.1083], ["Si", 0.0, 0.6667, 0.1083], ["Si", 0.0, 0.1667, 0.1083], ["C", 0.1667, 0.6667, 0.1219], ["C", 0.3333, 0.0, 0.1219], ["C", 0.1667, 0.1667, 0.1219], ["C", 0.3333, 0.5, 0.1219], ["C", 0.5, 0.8333, 0.1219], ["C", 0.5, 0.3333, 0.1219], ["C", 0.6667, 0.6667, 0.1219], ["C", 0.8333, 0.0, 0.1219], ["C", 0.6667, 0.1667, 0.1219], ["C", 0.8333, 0.5, 0.1219], ["C", 0.0, 0.8333, 0.1219], ["C", 0.0, 0.3333, 0.1219], ["Si", 0.1667, 0.6667, 0.1625], ["Si", 0.3333, 0.0, 0.1625], ["Si", 0.1667, 0.1667, 0.1625], ["Si", 0.3333, 0.5, 0.1625], ["Si", 0.5, 0.8333, 0.1625], ["Si", 0.5, 0.3333, 0.1625], ["Si", 0.6667, 0.6667, 0.1625], ["Si", 0.8333, 0.0, 0.1625], ["Si", 0.6667, 0.1667, 0.1625], ["Si", 0.8333, 0.5, 0.1625], ["Si", 0.0, 0.8333, 0.1625], ["Si", 0.0, 0.3333, 0.1625], ["C", 1.0, 0.5, 0.1759], ["C", 0.1667, 0.8333, 0.1759], ["C", 0.0, 0.0, 0.1759], ["C", 0.1667, 0.3333, 0.1759], ["C", 0.3333, 0.6667, 0.1759], ["C", 0.3333, 0.1667, 0.1759], ["C", 0.5, 0.5, 0.1759], ["C", 0.6667, 0.8333, 0.1759], ["C", 0.5, 1.0, 0.1759], ["C", 0.6667, 0.3333, 0.1759], ["C", 0.8333, 0.6667, 0.1759], ["C", 0.8333, 0.1667, 0.1759], ["Si", 1.0, 0.5, 0.2166], ["Si", 0.1667, 0.8333, 0.2166], ["Si", 0.0, 0.0, 0.2166], ["Si", 0.1667, 0.3333, 0.2166], ["Si", 0.3333, 0.6667, 0.2166], ["Si", 0.3333, 0.1667, 0.2166], ["Si", 0.5, 0.5, 0.2166], ["Si", 0.6667, 0.8333, 0.2166], ["Si", 0.5, 1.0, 0.2166], ["Si", 0.6667, 0.3333, 0.2166], ["Si", 0.8333, 0.6667, 0.2166], ["Si", 0.8333, 0.1667, 0.2166], ["C", 0.1667, 0.6667, 0.2302], ["C", 0.3333, 0.0, 0.2302], ["C", 0.1667, 0.1667, 0.2302], ["C", 0.3333, 0.5, 0.2302], ["C", 0.5, 0.8333, 0.2302], ["C", 0.5, 0.3333, 0.2302], ["C", 0.6667, 0.6667, 0.2302], ["C", 0.8333, 0.0, 0.2302], ["C", 0.6667, 0.1667, 0.2302], ["C", 0.8333, 0.5, 0.2302], ["C", 0.0, 0.8333, 0.2302], ["C", 0.0, 0.3333, 0.2302], ["H", 0.1667, 0.6667, 0.2532], ["H", 0.3333, 0.0, 0.2532], ["H", 0.1667, 0.1667, 0.2532], ["H", 0.3333, 0.5, 0.2532], ["H", 0.5, 0.8333, 0.2532], ["H", 0.5, 0.3333, 0.2532], ["H", 0.6667, 0.6667, 0.2532], ["H", 0.8333, 0.0, 0.2532], ["H", 0.6667, 0.1667, 0.2532], ["H", 0.8333, 0.5, 0.2532], ["H", 0.0, 0.8333, 0.2532], ["H", 0.0, 0.3333, 0.2532], ["O", 0.7835, 0.8946, 0.7996], ["N", 0.756, 0.821, 0.6994], ["O", 0.3606, 0.1461, 0.7493], ["O", 0.3693, 0.4033, 0.7192], ["B", 0.8877, 0.084, 0.8792], ["O", 0.1198, 0.813, 0.7491], ["B", 0.4255, 0.8405, 0.639], ["O", 0.0335, 0.5434, 0.9629], ["O", 0.1447, 0.7731, 0.8111], ["Mg", 0.3714, 0.4554, 0.8213], ["O", 0.4638, 0.6597, 0.8372], ["O", 0.3484, 0.7796, 0.7392], ["B", 0.5019, 0.4142, 0.8983], ["B", 0.0943, 0.7312, 0.909], ["N", 0.4815, 0.6585, 0.717], ["Mg", 0.8312, 0.9689, 0.6484], ["O", 0.6735, 0.3139, 0.6235], ["B", 0.972, 0.7559, 0.7566], ["O", 0.6362, 0.8137, 0.9648], ["N", 0.3499, 0.6994, 0.6267], ["Mg", 0.8957, 0.9695, 0.7254], ["N", 0.7021, 0.3328, 0.9621], ["O", 0.1908, 0.8756, 0.9669], ["Mg", 0.3777, 0.231, 0.71], ["B", 0.788, 0.1434, 0.8525], ["O", 0.0059, 0.3777, 0.6732], ["O", 0.3203, 0.1351, 0.966], ["B", 0.1761, 0.6278, 0.9495], ["N", 0.3697, 0.5258, 0.7817], ["O", 0.9692, 0.0785, 0.9004], ["B", 0.4063, 0.7563, 0.8335], ["Mg", 0.4669, 0.6888, 0.88], ["O", 0.9263, 0.8639, 0.8542], ["Mg", 0.9703, 0.9995, 0.8219], ["Mg", 0.5598, 0.7436, 0.7973], ["B", 0.6185, 0.505, 0.8519], ["N", 0.5305, 0.5129, 0.6257], ["O", 0.1684, 0.0608, 0.8038], ["O", 0.1607, 0.8689, 0.8973], ["O", 0.4294, 0.1762, 0.7986], ["Mg", 0.8326, 0.3265, 0.6475], ["O", 0.89, 0.613, 0.7622], ["O", 0.0012, 0.4812, 0.7208], ["Mg", 0.9692, 0.8682, 0.8952], ["O", 0.8417, 0.6947, 0.9661], ["B", 0.0485, 0.2896, 0.8369], ["Mg", 0.5156, 0.1719, 0.6464], ["Mg", 0.6179, 0.6615, 0.9379], ["O", 0.0995, 0.6333, 0.6796], ["B", 0.3918, 0.5155, 0.7024], ["N", 0.927, 0.8634, 0.7614], ["O", 0.673, 0.6748, 0.7746], ["O", 0.8532, 0.1655, 0.6266], ["O", 0.8025, 0.3672, 0.7936], ["B", 0.6729, 0.5873, 0.6368], ["Mg", 0.5637, 0.1965, 0.9266], ["B", 0.8017, 0.7516, 0.6791], ["O", 0.6715, 0.8324, 0.6248], ["O", 0.22, 0.1502, 0.6773], ["O", 0.9896, 0.3554, 0.819], ["O", 0.1922, 0.3513, 0.6263], ["B", 0.8483, 0.3205, 0.8154], ["Mg", 0.9405, 0.4628, 0.7593], ["O", 0.1881, 0.3364, 0.8388], ["O", 0.6679, 0.1242, 0.6724], ["Mg", 0.1807, 0.5441, 0.6523], ["B", 0.6277, 0.7809, 0.7133], ["B", 0.8796, 0.8255, 0.9519], ["B", 0.2513, 0.5302, 0.7769], ["B", 0.5988, 0.9841, 0.8932], ["O", 0.1443, 0.8303, 0.6259], ["O", 0.3387, 0.0825, 0.8428], ["O", 0.554, 0.3742, 0.766], ["B", 0.4506, 0.235, 0.7699], ["O", 0.5033, 0.4977, 0.9645], ["N", 0.8261, 0.4604, 0.6801], ["N", 0.307, 0.6605, 0.9625], ["O", 0.6131, 0.8812, 0.7325], ["O", 0.5674, 0.3989, 0.8731], ["B", 0.9766, 0.4782, 0.6905], ["N", 0.5351, 0.3092, 0.6798], ["O", 0.8065, 0.6381, 0.6231], ["O", 0.1769, 0.6766, 0.9216], ["N", 0.8248, 0.169, 0.9624], ["O", 0.1599, 0.2966, 0.9625], ["N", 0.931, 0.1547, 0.8495], ["B", 0.3242, 0.0012, 0.963], ["B", 0.0132, 0.7133, 0.8169], ["B", 0.5791, 0.9906, 0.6731], ["O", 0.3638, 0.7871, 0.8586], ["O", 0.9726, 0.0928, 0.6818], ["O", 0.0031, 0.0167, 0.6248], ["B", 0.4634, 0.7728, 0.7307], ["O", 0.7414, 0.2248, 0.8368], ["O", 0.4754, 0.9764, 0.6243], ["Mg", 0.1525, 0.0186, 0.7584], ["O", 0.5163, 0.0505, 0.8939], ["Mg", 0.5006, 0.5165, 0.7512], ["N", 0.7333, 0.0473, 0.8765], ["O", 0.452, 0.3001, 0.9163], ["Mg", 0.5054, 0.6715, 0.65], ["O", 0.494, 0.5381, 0.9029], ["O", 0.4209, 0.8126, 0.8064], ["O", 0.5536, 0.8524, 0.9069], ["O", 0.1038, 0.0944, 0.723], ["Mg", 0.2626, 0.7821, 0.7778], ["O", 0.3394, 0.1624, 0.626], ["N", 0.4621, 0.0106, 0.9621], ["Mg", 0.8608, 0.4974, 0.9354], ["Mg", 0.4811, 0.8426, 0.9463], ["Mg", 0.3716, 0.3446, 0.6509], ["N", 0.4776, 0.853, 0.6686], ["Mg", 0.9709, 0.1393, 0.9412], ["O", 0.6813, 0.6359, 0.665], ["B", 0.7787, 0.2599, 0.9494], ["O", 0.7049, 0.6463, 0.8591], ["O", 0.5686, 0.4473, 0.8254], ["O", 0.9404, 0.808, 0.6703], ["B", 0.8382, 0.7253, 0.8452], ["Mg", 0.9774, 0.6593, 0.6502], ["O", 0.999, 0.5063, 0.6248], ["N", 0.873, 0.6536, 0.8234], ["Mg", 0.3271, 0.9409, 0.8719], ["O", 0.8236, 0.8105, 0.9257], ["B", 0.2989, 0.0968, 0.8154], ["B", 0.6812, 0.3881, 0.6825], ["Mg", 0.1547, 0.6902, 0.719], ["Mg", 0.0335, 0.2406, 0.6516], ["Mg", 0.3452, 0.3233, 0.9475], ["B", 0.7972, 0.8115, 0.7782], ["O", 0.7938, 0.2926, 0.9201], ["O", 0.3497, 0.5052, 0.6744], ["O", 0.1469, 0.5559, 0.7736], ["O", 0.948, 0.6551, 0.9081], ["B", 0.0994, 0.1149, 0.6941], ["Mg", 0.1435, 0.9903, 0.6463], ["Mg", 0.7245, 0.5174, 0.7898], ["Mg", 0.5449, 0.2419, 0.8365], ["O", 0.9684, 0.9636, 0.9644]]}, "definitions": "The barrier for holes is the channel's valence edge less the insulator's, and that for electrons is the insulator's conduction edge less the channel's. By our own rule, the glass's valence edge passes over one filled level for every 20 anions, which in oxides usually puts it 0.2 to 0.7 eV under the highest, and with nitrogen can put it further. Its conduction edge passes over up to as many empty levels that are spread over fewer than ten atoms.", "run_times": ["r²SCAN and HSE06 on the channel's crystal (8 atoms): 8 s on 16 vCPUs (Intel Xeon).", "melt, quench and vibrations of the glass with PET-MAD, 6 runs (137 atoms): 1,331 to 2,767 s each on 4 vCPUs (AMD EPYC, Intel Xeon).", "r²SCAN relaxation of the glass in the DFT code, 6 runs (137 atoms): 206 to 700 s each on 16 vCPUs (AMD EPYC, Intel Xeon).", "levels of the glass in the DFT code, once with HSE06 and twice with dielectric-dependent PBE0, 6 runs (137 atoms): 286 to 802 s each on 16 vCPUs (AMD EPYC, Intel Xeon).", "melt and quench of the insulator on the channel with PET-MAD, 10 runs (307 atoms): 1,260 to 2,042 s each on 16 vCPUs (AMD EPYC).", "r²SCAN relaxation of the stack in the DFT code, 10 runs (403 atoms): 172 to 356 s each on 16 vCPUs (AMD EPYC, Intel Xeon)."]}